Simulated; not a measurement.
{"formula": "PbSnGeBr6", "space_group": "P4_2nm", "property": "orbital make-up of the electronic states", "method": {"name": "r²SCAN+rVV10, with Löwdin's projections of the states", "program": "our DFT code", "known_error": "In our tests on 61 crystals, our DFT code and VASP agreed within 0.05 eV on a centre and 1 point on a share nine times in ten, but another choice of orbitals often changes a share by 10 to 60% of itself, and typically moves a centre by 0.1 eV, or by 0.3 for an early metal's d and 0.7 for a metal's p."}, "notes": ["Our DFT code projects the states on free atoms' orbitals, made orthogonal by Löwdin's method, and our own script averages over energy, so counts and shares are approximate.", "A shell's centre is the mean energy of the middle 80% of its filled states, over all its element's atoms, and its marks are the means around their 10% and 90% points. Its count includes its share of the bonds, so a formally empty shell has one too.", "Energies are from the valence-band top, and states are counted down to −17 eV. A shell may have gaps between its marks, so its centre is a mean and needn't be a level. Weight in a distant band can pull a mark far out, and the centre too.", "The shares of the highest filled and the lowest empty state are means over any states that are degenerate with them. Those within 0.3 eV can differ, since a flatter band nearby can outweigh that state.", "The rest of the states lies in shells that aren't named, such as most elements' outer s, or in no orbital, as between the atoms.", "These states are calculated without spin–orbit coupling, which would split Br 4p, Pb 6p and Sn 5p.", "The remaining notes are on the crystal's structure and ground state.", "Without spin–orbit coupling, the gap in r²SCAN+rVV10 of a compound of Pb, Bi or Po can be far wider than the real one, as it is in PbTe and Bi₂Te₃.", "With spin–orbit coupling a gap in r²SCAN+rVV10 is usually too narrow, so it needn't be nearer the real one than the gap without."], "values": {"filled_shells": {"Pb 6s": {"electrons_per_atom": 2.0, "centre_eV": -7.39, "lower_mark_eV": -8.9, "upper_mark_eV": -1.7}, "Pb 6p": {"electrons_per_atom": 1.4, "centre_eV": null, "lower_mark_eV": null, "upper_mark_eV": -2.3}, "Sn 5s": {"electrons_per_atom": 1.9, "centre_eV": -5.33, "lower_mark_eV": -8.0, "upper_mark_eV": -0.6}, "Sn 5p": {"electrons_per_atom": 1.4, "centre_eV": null, "lower_mark_eV": null, "upper_mark_eV": -2.5}, "Ge 4s": {"electrons_per_atom": 1.9, "centre_eV": -6.72, "lower_mark_eV": -9.6, "upper_mark_eV": -0.9}, "Ge 4p": {"electrons_per_atom": 1.6, "centre_eV": null, "lower_mark_eV": null, "upper_mark_eV": -2.6}, "Br 4p": {"electrons_per_atom": 5.3, "centre_eV": -2.62, "lower_mark_eV": -4.6, "upper_mark_eV": -1.4}}, "shares_within_0.3_eV_of_the_valence_band_top_percent": {"Br 4p": 64, "Sn 5s": 19, "Ge 4s": 11, "Pb 6s": 2, "Ge 4p": 1, "Pb 6p": 1, "Sn 5p": 1, "the rest": 2}, "shares_within_0.3_eV_of_the_conduction_band_bottom_percent": {"Ge 4p": 29, "Sn 5p": 27, "Pb 6p": 25, "Br 4p": 6, "the rest": 13}, "shares_of_the_highest_filled_state_percent": {"Br 4p": 65, "Sn 5s": 18, "Ge 4s": 13, "Pb 6s": 3, "the rest": 1}, "shares_of_the_lowest_empty_state_percent": {"Ge 4p": 30, "Sn 5p": 28, "Pb 6p": 27, "Br 4p": 1, "the rest": 14}}, "structure": {"cell": {"a": 6.914, "c": 12.919}, "sites": [["Pb", "2a", 0, 0, 0], ["Sn", "2a", 0, 0, 0.3316], ["Ge", "2a", 0, 0, 0.6664], ["Br", "4c", 0.1935, 0.1935, 0.5064], ["Br", "4c", 0.1987, 0.1987, 0.8218], ["Br", "4c", 0.2149, 0.2149, 0.1686]], "relaxed_in": "r²SCAN+rVV10", "starting_structure": "a calculated one from the Alexandria database"}, "ground_state": {"method": "r²SCAN+rVV10", "program": "our DFT code", "energy_above_hull_meV_per_atom": 61, "magnetic_order": "none"}, "notes_on_the_results": {"notes": ["Part of Pb 6p lies far down, among the s bands, which pull its lower mark down to −15.0 eV, and can pull its centre too, which comes out at −4.77 eV, so neither is given as a value.", "Part of Sn 5p lies far down, among the s bands, which pull its lower mark down to −14.9 eV, and can pull its centre too, which comes out at −4.79 eV, so neither is given as a value.", "Part of Ge 4p lies far down, among the s bands, which pull its lower mark down to −14.6 eV, and can pull its centre too, which comes out at −4.91 eV, so neither is given as a value."]}, "run_times": {"this_property": ["Our DFT code, r²SCAN+rVV10 single point with density of states (18 atoms, 48 k-points, 320-point k-mesh for the density of states): 73 s on 16 vCPUs (Intel Xeon)."]}}